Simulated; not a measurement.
{"material": "amorphous SiO₂/largely crystalline HfO₂ with an oxide layer of Sn, at 10.9×10¹⁴ cations/cm²", "family": "thinner and thicker dipole layers between amorphous silica and largely crystalline hafnia", "design": {"dopant": "Sn", "codopant": null, "share": 50, "cations": 12}, "added_cations_1e14_per_cm2": {"Sn": 10.88}, "method": "Learned potentials made this structure. NEP89 quenched the two films, and PET-MAD relaxed them, and then, with every mass set to 25 u, melted the middle of the stack at 5000 K, held it at 3200 K for 4.5 ps, cooled it to 1400 K in 9 ps and then to 100 K, and relaxed it. r²SCAN at 500 eV (PAW, Γ point, dipole correction) then relaxed it for up to 12 steps, towards 0.12 eV/Å. Atoms tagged 0 stayed where the potentials put them, and those tagged 2 moved as one body. The undoped stacks' and crystalline oxides' values were calculated beforehand in the DFT code, with the same PAW files. A threshold shift is the vacuum step of a blank, which is the same stack with a layer of HfO₂, less this stack's. The blank's layer has as many cations as this one. What HSE06 adds to the blank is taken from a blank with eight. No cell was tested for whether bonds still join the silica to the hafnia.", "check_against_measurements": "At this dose the method failed its check. With La, Al and Y, mean shifts from the blank were 0.37 V off, where predicting no shift gives 0.29, though the three came out in the measured order. From the stack with no layer, which wasn't the check's zero, they were 0.20 V off. The measured values were interpolated or scaled from other doses, and the other elements and quantities are unchecked at this one. No measured shift was compared for Sn.", "limits": "There is no silicon channel, gate metal or fixed charge, and the layer was put at the interface by hand. The potentials have no explicit long-range electrostatics. PET-MAD's energies favour large dipoles more than r²SCAN's do, so it probably exaggerates differences between layers. The slab's free faces can set its gap. The melt's height is fixed by an assumed volume for each oxide, which the added thickness mostly repeats.", "note": "This is one small glass. Its step scatters from glass to glass by 0.6 to 1.2 V, depending on the layer, so only the mean of many is a prediction. A state's shares are as the DFT code divides it among the atoms, and another division would give other shares.", "zero_of_the_shifts": "The blank only adds HfO₂ to HfO₂, which should shift nothing, yet its vacuum step lies 0.41 ± 0.05 V from that of the stack with no layer, for an unknown cause. So the zero of these shifts is unsure by about that much, and those from the blank were mostly more negative than the measured ones.", "threshold_shift_of_all_cells_V": {"mean": 0.073, "standard_error": 0.07, "cells": 122, "mean_from_the_stack_with_no_layer": 0.473}, "r2SCAN": {"vacuum_step_hafnia_less_silica_eV": -2.724, "slab_gap_eV": 2.308, "highest_filled_state_shares": {"O": 0.96, "Si": 0.04, "Hf": 0.0, "Sn": 0.0}, "lowest_empty_state_shares": {"O": 0.57, "Si": 0.01, "Hf": 0.06, "Sn": 0.36}, "threshold_shift_V": 0.7, "largest_force_left_eV_per_angstrom": 0.102, "dopants": {"Sn": {"effective_coordination_number": 5.09, "oxygen_bond_angstrom": 2.042, "share_of_its_oxygens_on_Si": 0.24, "share_of_its_oxygens_on_Hf": 0.67}}, "Si_O_Si_bridges": 42, "oxygens_on_one_Si": 12, "O_O_bonds": 0}, "structure_from_the_learned_potentials": {"cell_angstrom": [10.5, 10.5, 31.0], "elements": "O Si Si Si O O O Si O O O O O O O Si O O Si Si O O Si O O Si O O Si O Si O Si O Si O O O Si O O O O O Si Si O O O Si O O O O Si O O Si O O O O O Si O Si O Si Si Si O O O O O Hf O Hf O O Hf Hf Hf Hf Hf O O O Hf O O O O Hf O Hf O O O O O O O O O O O O O Hf O Hf Hf O Hf Hf O O O O Hf Hf O O O Hf O O Hf O Hf Hf Hf O O O Hf O O O O Hf O O O O Sn O Sn Sn O O O O Sn O Sn O Sn Sn O O Sn O O O O O O O O O Sn Sn O Sn O Sn O O", "tags": "111010100110101011000100100011101000011111101111011010101000010100111010111121111111212121222221221212221222122122211111211122211122221122122121111111111111111111111111111111111111", "positions_angstrom": [[10.149, 1.967, 17.898], [5.595, 9.445, 10.195], [1.26, 4.269, 11.183], [6.634, 8.382, 7.586], [2.748, 6.802, 11.943], [3.826, 2.789, 8.901], [4.919, 6.218, 13.614], [9.465, 2.589, 8.354], [0.504, 2.255, 7.89], [2.646, 10.441, 16.057], [2.256, 7.263, 9.527], [0.215, 10.23, 7.848], [6.339, 10.031, 11.521], [9.564, 5.928, 6.166], [7.572, 4.138, 13.976], [0.152, 10.073, 6.212], [10.062, 10.152, 15.875], [9.145, 6.083, 12.859], [8.408, 1.641, 5.917], [4.251, 2.934, 7.361], [5.741, 6.997, 7.588], [4.693, 8.168, 10.584], [5.97, 5.375, 7.509], [7.142, 5.053, 6.445], [4.584, 5.819, 10.24], [5.689, 0.572, 6.179], [8.088, 7.968, 7.043], [10.138, 7.206, 8.477], [3.058, 0.312, 10.771], [1.099, 4.569, 12.764], [5.908, 4.92, 10.466], [8.391, 1.663, 7.552], [3.889, 3.031, 10.504], [6.766, 9.087, 9.028], [2.854, 0.858, 6.225], [1.548, 0.157, 5.553], [4.211, 0.313, 5.509], [1.607, 0.484, 9.999], [0.646, 6.881, 9.74], [5.648, 5.71, 18.276], [5.368, 3.472, 10.958], [8.191, 8.374, 12.039], [2.861, 4.206, 10.964], [4.683, 4.481, 7.062], [9.573, 7.592, 12.356], [3.548, 7.034, 10.562], [3.374, 5.889, 16.884], [9.072, 2.129, 9.832], [3.076, 2.492, 6.3], [5.106, 7.596, 14.428], [0.61, 5.285, 10.111], [6.43, 4.784, 8.945], [10.464, 7.601, 11.005], [9.149, 4.119, 7.957], [4.766, 6.622, 17.182], [2.651, 0.53, 7.835], [4.373, 10.468, 9.816], [9.586, 7.378, 6.944], [9.504, 0.503, 5.518], [8.792, 3.213, 5.518], [6.974, 1.133, 5.328], [0.727, 2.789, 10.924], [6.045, 9.573, 6.673], [8.171, 4.799, 12.6], [5.433, 1.809, 7.216], [8.686, 4.574, 6.464], [10.375, 8.489, 13.447], [7.166, 9.39, 12.774], [9.726, 2.297, 11.289], [1.196, 0.878, 8.469], [4.477, 7.932, 18.126], [10.424, 8.464, 6.046], [8.407, 3.117, 21.985], [1.343, 2.672, 22.03], [2.203, 2.616, 16.194], [8.373, 7.058, 20.18], [10.174, 1.46, 23.856], [1.214, 6.706, 20.38], [7.405, 1.833, 17.004], [1.35, 8.124, 22.04], [10.309, 9.521, 21.498], [10.245, 4.037, 21.616], [1.214, 3.825, 14.734], [5.064, 6.802, 20.128], [6.674, 5.239, 25.245], [1.667, 5.133, 21.512], [4.926, 9.191, 25.609], [9.739, 0.692, 20.426], [4.926, 7.823, 24.139], [1.539, 0.352, 18.282], [3.17, 3.988, 23.659], [6.674, 6.706, 23.85], [10.178, 3.988, 23.662], [10.174, 5.237, 25.248], [3.172, 1.459, 23.854], [1.08, 1.547, 19.848], [4.921, 3.941, 25.61], [1.427, 9.187, 25.611], [6.171, 8.552, 13.726], [10.173, 6.707, 23.855], [9.73, 0.945, 12.09], [1.426, 3.94, 25.622], [1.423, 1.13, 25.672], [8.424, 1.134, 25.67], [10.25, 8.198, 19.957], [8.42, 6.385, 25.668], [6.681, 3.986, 23.662], [4.925, 1.132, 25.664], [5.632, 3.091, 19.561], [4.925, 2.572, 24.138], [6.682, 9.236, 23.656], [3.206, 9.584, 17.774], [1.423, 7.822, 24.136], [1.423, 6.384, 25.669], [8.425, 7.824, 24.137], [0.891, 1.088, 16.404], [4.943, 2.784, 22.048], [3.028, 2.327, 20.044], [9.785, 5.92, 21.176], [4.982, 8.012, 21.952], [10.174, 10.484, 25.242], [3.202, 9.219, 21.493], [0.251, 3.429, 19.789], [3.091, 7.476, 20.298], [3.176, 6.708, 23.854], [6.676, 10.487, 25.241], [10.176, 9.236, 23.655], [1.586, 0.023, 21.222], [6.583, 3.834, 21.32], [8.388, 8.634, 21.865], [1.423, 2.575, 24.145], [8.426, 2.576, 24.143], [3.173, 10.484, 25.241], [8.429, 3.942, 25.62], [0.964, 5.767, 18.659], [8.641, 9.69, 18.324], [3.173, 5.236, 25.246], [6.678, 1.458, 23.851], [8.11, 3.305, 19.246], [4.926, 6.384, 25.672], [8.428, 9.19, 25.612], [9.815, 4.405, 18.175], [3.173, 9.236, 23.654], [6.625, 8.155, 19.956], [3.717, 9.996, 19.671], [10.042, 2.393, 15.005], [8.415, 1.167, 18.761], [3.703, 8.415, 14.619], [3.112, 5.525, 13.366], [3.069, 10.218, 13.998], [1.694, 5.878, 14.779], [4.521, 1.008, 14.409], [4.853, 0.128, 21.701], [9.009, 3.576, 11.965], [6.559, 3.812, 17.903], [1.272, 0.701, 14.153], [1.438, 6.377, 16.722], [5.62, 7.122, 15.916], [8.156, 2.941, 15.427], [10.035, 8.758, 17.349], [7.041, 5.33, 11.54], [7.95, 10.414, 13.771], [4.147, 2.116, 15.969], [3.444, 1.766, 11.362], [1.588, 8.304, 17.628], [6.951, 5.733, 20.869], [4.429, 0.977, 17.721], [4.545, 5.105, 21.036], [8.74, 6.045, 18.621], [3.164, 3.705, 14.174], [5.454, 3.548, 16.273], [8.186, 4.369, 16.795], [3.154, 3.754, 21.539], [6.519, 9.514, 21.491], [10.083, 7.104, 16.386], [4.793, 1.246, 19.794], [2.894, 9.846, 12.055], [9.955, 10.397, 13.748], [0.43, 4.511, 16.494], [6.818, 0.597, 20.043]]}, "structure_after_r2SCAN": {"cell_angstrom": [10.5, 10.5, 31.0], "elements": "O Si Si Si O O O Si O O O O O O O Si O O Si Si O O Si O O Si O O Si O Si O Si O Si O O O Si O O O O O Si Si O O O Si O O O O Si O O Si O O O O O Si O Si O Si Si Si O O O O O Hf O Hf O O Hf Hf Hf Hf Hf O O O Hf O O O O Hf O Hf O O O O O O O O O O O O O Hf O Hf Hf O Hf Hf O O O O Hf Hf O O O Hf O O Hf O Hf Hf Hf O O O Hf O O O O Hf O O O O Sn O Sn Sn O O O O Sn O Sn O Sn Sn O O Sn O O O O O O O O O Sn Sn O Sn O Sn O O", "tags": "111010100110101011000100100011101000011111101111011010101000010100111010111121111111212121222221221212221222122122211111211122211122221122122121111111111111111111111111111111111111", "positions_angstrom": [[9.879, 2.463, 17.872], [5.583, 9.528, 10.151], [1.247, 4.371, 11.242], [6.634, 8.382, 7.586], [2.751, 6.952, 11.902], [3.826, 2.789, 8.901], [4.756, 6.549, 13.851], [9.465, 2.589, 8.354], [0.504, 2.255, 7.89], [2.389, 10.908, 16.05], [2.206, 7.309, 9.514], [0.215, 10.23, 7.848], [6.362, 10.156, 11.427], [9.564, 5.928, 6.166], [7.35, 4.4, 13.927], [0.152, 10.073, 6.212], [9.814, 10.545, 15.859], [9.133, 6.155, 12.858], [8.408, 1.641, 5.917], [4.251, 2.934, 7.361], [5.741, 6.997, 7.588], [4.66, 8.266, 10.552], [5.97, 5.375, 7.509], [7.142, 5.053, 6.445], [4.563, 5.911, 10.182], [5.689, 0.572, 6.179], [8.088, 7.968, 7.043], [10.138, 7.206, 8.477], [3.05, 0.426, 10.788], [1.146, 4.824, 12.804], [5.873, 5.004, 10.435], [8.391, 1.663, 7.552], [3.86, 3.124, 10.485], [6.766, 9.087, 9.028], [2.854, 0.858, 6.225], [1.548, 0.157, 5.553], [4.211, 0.313, 5.509], [1.596, 0.574, 10.017], [0.601, 6.93, 9.76], [5.364, 6.358, 18.344], [5.323, 3.586, 10.981], [8.078, 8.4, 12.116], [2.81, 4.291, 10.886], [4.683, 4.481, 7.062], [9.511, 7.684, 12.358], [3.529, 7.124, 10.505], [3.12, 6.495, 16.906], [9.085, 2.232, 9.854], [3.076, 2.492, 6.3], [4.91, 8.015, 14.5], [0.535, 5.35, 10.179], [6.43, 4.784, 8.945], [10.397, 7.691, 11.004], [9.149, 4.119, 7.957], [4.507, 7.228, 17.222], [2.651, 0.53, 7.835], [4.348, 10.559, 9.829], [9.586, 7.378, 6.944], [9.504, 0.503, 5.518], [8.792, 3.213, 5.518], [6.974, 1.133, 5.328], [0.676, 2.887, 11.156], [6.045, 9.573, 6.673], [8.084, 4.935, 12.564], [5.433, 1.809, 7.216], [8.686, 4.574, 6.464], [10.312, 8.596, 13.444], [7.082, 9.521, 12.735], [9.652, 2.392, 11.342], [1.196, 0.878, 8.469], [4.154, 8.531, 18.159], [10.424, 8.464, 6.046], [7.995, 3.944, 21.96], [0.961, 3.486, 22.016], [1.888, 3.076, 16.246], [7.995, 7.837, 20.147], [9.772, 2.347, 23.836], [0.854, 7.484, 20.334], [7.126, 2.363, 16.937], [0.963, 8.937, 22.019], [9.94, 10.301, 21.467], [9.857, 4.802, 21.557], [0.975, 4.3, 14.834], [4.689, 7.584, 20.124], [6.272, 6.126, 25.224], [1.283, 5.908, 21.454], [4.523, 10.078, 25.589], [9.371, 1.427, 20.374], [4.523, 8.71, 24.118], [1.261, 0.929, 18.282], [2.767, 4.876, 23.638], [6.271, 7.594, 23.83], [9.775, 4.876, 23.641], [9.771, 6.125, 25.227], [2.77, 2.347, 23.833], [0.714, 2.27, 19.709], [4.519, 4.829, 25.589], [1.024, 10.075, 25.59], [5.932, 8.868, 13.65], [9.771, 7.595, 23.834], [9.598, 0.991, 12.058], [1.024, 4.828, 25.601], [1.021, 2.018, 25.651], [8.021, 2.021, 25.65], [9.894, 8.963, 19.914], [8.018, 7.273, 25.648], [6.279, 4.874, 23.641], [4.523, 2.019, 25.643], [5.355, 3.81, 19.602], [4.522, 3.46, 24.117], [6.279, 10.123, 23.635], [2.902, 10.195, 17.797], [1.021, 8.71, 24.116], [1.02, 7.271, 25.648], [8.022, 8.712, 24.116], [0.619, 1.524, 16.355], [4.514, 3.608, 22.058], [2.658, 3.08, 19.989], [9.42, 6.695, 21.129], [4.611, 8.848, 21.941], [9.772, 11.372, 25.221], [2.82, 10.036, 21.472], [-0.14, 4.156, 19.727], [2.721, 8.262, 20.321], [2.773, 7.596, 23.834], [6.274, 11.375, 25.22], [9.774, 10.124, 23.634], [1.215, 0.807, 21.149], [6.14, 4.671, 21.373], [8.006, 9.428, 21.848], [1.021, 3.462, 24.125], [8.024, 3.464, 24.123], [2.771, 11.371, 25.22], [8.027, 4.83, 25.6], [0.634, 6.477, 18.652], [8.284, 10.271, 18.279], [2.77, 6.124, 25.225], [6.275, 2.346, 23.83], [7.856, 3.978, 19.086], [4.523, 7.272, 25.651], [8.025, 10.078, 25.591], [9.454, 5.193, 18.128], [2.771, 10.123, 23.633], [6.244, 8.93, 19.947], [3.458, 10.691, 19.67], [9.882, 2.916, 15.062], [8.096, 1.771, 18.682], [3.507, 8.83, 14.693], [2.987, 5.878, 13.475], [2.916, 10.63, 14.014], [1.506, 6.342, 14.774], [4.301, 1.471, 14.472], [4.505, 0.978, 21.672], [8.876, 3.631, 12.044], [6.273, 4.509, 17.893], [1.046, 0.985, 14.119], [1.194, 6.973, 16.681], [5.45, 7.702, 16.02], [7.985, 3.428, 15.476], [9.688, 9.247, 17.406], [7.004, 5.487, 11.482], [7.854, 10.5, 13.764], [3.876, 2.763, 15.876], [3.427, 1.879, 11.381], [1.278, 8.886, 17.647], [6.58, 6.536, 20.873], [4.09, 1.646, 17.691], [4.168, 5.876, 21.028], [8.36, 6.833, 18.576], [3.034, 4.098, 14.388], [5.124, 4.194, 16.353], [7.909, 4.992, 16.697], [2.749, 4.524, 21.489], [6.136, 10.318, 21.443], [9.805, 7.616, 16.389], [4.443, 1.998, 19.712], [2.871, 10.029, 12.127], [9.831, 10.486, 13.725], [0.194, 5.093, 16.533], [6.474, 1.296, 19.95]]}, "run_times": ["melt and quench of 2 cells with the learned potential PET-MAD, 64 runs (180 atoms): 2,368 to 6,278 s each on 4 vCPUs (AMD EPYC, Intel Xeon).", "r²SCAN relaxation, 126 runs (180 atoms): 95 to 953 s each on 16 vCPUs (AMD EPYC, Intel Xeon).", "HSE06 single point, 4 runs (180 atoms): 495 to 912 s each on 16 vCPUs (AMD EPYC, Intel Xeon)."]}